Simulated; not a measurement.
{"formula": "CsLiMoO4", "space_group": "F-43m", "property": "Bader charges", "method": {"name": "r²SCAN, with Bader's analysis of the density", "program": "our DFT code", "known_error": "In our tests on over 100 crystals, our DFT code's and VASP's mean charges of an element differed by 0.01 e in the median, and by about 0.3 e at most, in perchlorates, where our DFT code's match a calculation with all the electrons."}, "notes": ["A Bader charge is not an oxidation state: in a salt it's usually smaller, and in an alloy it also counts how the atoms share the space.", "Our own script averages the atoms' charges, and gives any maximum of the density on a bond between two like atoms of a non-metal or metalloid to those atoms.", "The remaining notes are on the crystal's structure and ground state.", "A real form can lie above another if it is made at high pressure or temperature. DFT can also misrank two forms, as r²SCAN puts rutile above anatase, and hcp Co above bcc.", "In a wide-gap oxide of Ti, V, Nb, Ta, Mo or W, the gap in r²SCAN is typically 0 to 15% below the measured edge of absorption, by our tests."], "caution": "The crystal's structure or ground state is in some doubt; see the notes after the results.", "structure": {"cell": {"a": 8.415}, "sites": [["Cs", "4a", 0, 0, 0], ["Li", "4c", 0.25, 0.25, 0.25], ["Mo", "4b", 0.5, 0.5, 0.5], ["O", "16e", 0.379, 0.379, 0.379]], "relaxed_in": "r²SCAN", "starting_structure": "a calculated one from the Materials Project"}, "values": {"mean_charges_e": {"Cs": 0.91, "Li": 0.9, "Mo": 2.7, "O": -1.13}, "mean_basin_volumes_Å3": {"Cs": 38.6, "Li": 2.9, "Mo": 11.6, "O": 20.0}}, "ground_state": {"method": "r²SCAN", "program": "our DFT code", "energy_above_hull_meV_per_atom": 7, "magnetic_order": "none"}, "notes_on_the_results": {"notes": ["The basins leave out 11% of the cell, where the density is under 0.001 electrons per bohr³.", "The remaining notes are on the crystal's structure and ground state.", "The crystal lies 7 meV per atom above another structure of this formula, one from OQMD in space group Cc."]}, "run_times": {"this_property": ["Our DFT code, r²SCAN single point with Bader charges (7 atoms, 7×7×7 k-mesh): 8 s on 4 vCPUs (AMD EPYC)."]}}